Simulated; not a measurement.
{"formula": "Ba2CaMg", "space_group": "P4mm", "property": "Bader charges", "method": {"name": "r²SCAN, with Bader's analysis of the density", "program": "our DFT code", "known_error": "In our tests on over 100 crystals, our DFT code's and VASP's mean charges of an element differed by 0.01 e in the median, and by about 0.3 e at most, in perchlorates, where our DFT code's match a calculation with all the electrons."}, "notes": ["Sites are numbered by element in the order of the structure's list, and are given only where an element's atoms differ by 0.05 e or more.", "A Bader charge is not an oxidation state: in a salt it's usually smaller, and in an alloy it also counts how the atoms share the space.", "Our own script averages the atoms' charges, and gives any maximum of the density on a bond between two like atoms of a non-metal or metalloid to those atoms."], "caution": "Some of these results are doubtful; see the notes after them.", "structure": {"cell": {"a": 4.285, "c": 10.615}, "sites": [["Ba", "1a", 0, 0, 0], ["Ba", "1b", 0.5, 0.5, 0.3439], ["Ca", "1a", 0, 0, 0.6307], ["Mg", "1b", 0.5, 0.5, 0.7843]], "relaxed_in": "r²SCAN", "starting_structure": "a calculated one from the Alexandria database"}, "values": {"mean_charges_e": null}, "ground_state": {"method": "r²SCAN", "program": "our DFT code", "energy_above_hull_meV_per_atom": 30, "magnetic_order": "ferromagnetic"}, "notes_on_the_results": {"notes": ["A run for this analysis departs from the ground state's: a moment differs by 0.27 μB. So one of the two isn't converged, or they are in different states. For that reason its figures, which follow, don't count as the crystal's values.", "Bader charges, in e, as each element's mean: Ba +0.49, Ca +0.60 and Mg −1.58.", "Where an element's atoms differ, their charges by site are: Ba1 +0.65 and Ba2 +0.34.", "The atoms' regions have mean volumes, in Å³, of: Ba 51.5, Ca 34.2 and Mg 57.8.", "The remaining notes are on the crystal's structure and ground state.", "DFT often gives a metal weak moments that the real one lacks, so this one's may not be real."]}, "run_times": {"this_property": ["Our DFT code, r²SCAN single point with Bader charges, 2 runs (4 atoms, 1,152 k-points, spin-polarised): 1.8 to 9.1 min each on 4 vCPUs."]}}